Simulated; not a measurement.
{"step": "HCOOH* → HCOO* + H*", "covered_by": "acac*, 2 in the cell, or 1.3 a nm²", "abbreviations": {"acac": "acetylacetonate, C5H7O2"}, "face": "Rh(111)", "about": "Part of a network of reactions for the thermal atomic layer deposition of Rh on itself. The slab was cut from the crystal at rev-vdW-DF2's lattice (a = 3.811 Å), and is 6.6 Å thick, with its lowest 50% of atoms held. In rev-vdW-DF2's tests of this slab with Cl, CO and an adatom, a finer k-mesh than the energies' moved an energy of adsorption by up to 0.01 eV (0.6%), a wider cell (where the site was the same) by 0.04 eV (2.1%), and more held layers by 0.06 eV (3.0%), where the percentages are of those energies' mean size. The clean slab has no moment in rev-vdW-DF2, but r²SCAN+rVV10 has a magnetic state that is 3 meV an atom lower, which isn't used.", "method": "Plane-wave PAW DFT in our DFT code. rev-vdW-DF2 made the structures and vibrations, from starts that learned potentials proposed, and r²SCAN+rVV10, optB88-vdW and RPBE are single points on those structures. optB88-vdW is close kin to rev-vdW-DF2, so their agreement shows little. RPBE has no dispersion, so it binds large fragments too weakly, to the slab and to each other. A star marks what is adsorbed. Energies are electronic, with no zero-point energy unless they say so. PET-MAD ran with D3 dispersion. The slab is Rh100, with its lowest 50 atoms held, in a cell of 1.57 nm² by 25 Å, with a dipole correction. Its k-mesh is 2×2 shifted for structures and 3×3 for energies, which are extrapolated from a Gaussian smearing of 0.2 eV. Each energy had a search for lower electronic states. rev-vdW-DF2's also tested for a magnet, and the other methods have spin only where it found one. In a bond or a structure the slab's atoms are marked (s) and the layer's (l), and z is from the slab's highest atom under the layer alone. Atoms count as bonded within 1.22 times the sum of their covalent radii plus 0.1 Å, and hollows of different stacking aren't told apart. Wavenumbers are with the slab held still, so by the reduced mass the stretch of a bond to one of its atoms is too low, by up to about half where that atom is much the lighter. The layer is held still too, so the stretch of a heavy atom's bond to one of its light atoms can be several times too low. The layer's copies are spectators, and whatever the equation names is added to them. Every structure has that same count, which stay whole on the slab but are arranged anew, and its energy is taken against the layer alone, as its own search arranged it, which needn't be the lowest way. What is added can squeeze the spectators into the rest of a small cell, which can cost more than on a wide face at this coverage. Only a metal atom that is added, bare or in a complex, may bond to spectators, and not if one of its ligands is their like. Any other bond to one counts as another species, and so as another step. Whether such a layer would form, or last at a process's temperature, isn't tested here. Each reactant and product is at its lowest found, in a cell of its own with the whole layer.", "the_layer_alone_in_rev-vdW-DF2": {"copies_by_their_bonds": {"C to 1 Rh (×3); O to 1 Rh; O to 2 Rh": 2}}, "search": "The learned potential PET-MAD began 18 scans and 40 guesses with the bonds half made, tried tops in 112 further arrangements of the spectators, and refined the lowest. DFT tried 3 of its lowest paths, and a lower one may exist. Moves between sites, of the spectators too, are taken to be faster than the step.", "known_errors": ["Against 15 barriers of small molecules on Ru, Rh, Ir and NiAl, derived from measurements (three are those of functionals that match molecular beams, one of them RPBE), the mean absolute error was 0.41 eV (46% of the mean size) in rev-vdW-DF2, 0.50 (55%) in r²SCAN+rVV10, 0.35 (39%) in optB88-vdW and 0.16 (18%) in RPBE. On average rev-vdW-DF2 put the 7 from the gas 0.56 eV (77%) too low, the 5 splittings on the surface 0.29 eV (31%) too low and the 3 recombinations 0.28 eV (22%) too high. In rev-vdW-DF2, 29 differences between them of over 0.2 eV (0.87 on average) were 58% off, and 86% had the right sign. So rev-vdW-DF2 missed our pass mark (0.2 eV and 25%, with differences under 50% off and 85% right in sign). RPBE met it. Trends between faces are barely tested. No measured case had a halogen, a precursor or a large ligand, or was on Mo or a silicide.", "That check is of clean faces. Among spectators only two values were checked, water's binding among O on Ru and CO's barrier to burning among O on Rh (with 0.44 of a layer, against the measured 0.5), and the mean absolute error was 0.18 eV (20% of the mean size) in rev-vdW-DF2, 0.33 (37%) in r²SCAN+rVV10, 0.18 (21%) in optB88-vdW and 0.27 (30%) in RPBE. These are too few for a pass.", "A lower arrangement may exist. A fragment that is no step's reactant has seldom had such a start.", "Of 161 random states and tops on covered faces, a search twice as long from another seed found one lower by over 0.1 eV for 29 (18%), by 1.12 eV at most, and only a higher one for 25. It found one for 1 of the 2 that had none.", "In 14 random cases with no spin in the narrower cells, VASP's r²SCAN+rVV10 gave the saddles' heights over their two ends within 0.008 eV of this program's on average (1.0% of their mean size), and 0.04 eV at worst."], "outcome": "The top is a saddle that was converged on DFT's forces, with a negative curvature along its mode. DFT relaxations from its two sides gave the structures before and after it. Those could stop at 0.05 eV/Å, so either may be a shelf and no true minimum.", "top_above_the_reactants_eV": {"covered": {"rev-vdW-DF2": 0.42, "r²SCAN+rVV10": 0.45, "optB88-vdW": 0.43, "RPBE": 0.32, "range": "0.13 eV, 32% of their mean size (0.03 eV without RPBE)"}}, "top_above_the_free_molecule_eV": {"covered": {"rev-vdW-DF2": -0.41, "r²SCAN+rVV10": -0.6, "optB88-vdW": -0.46, "RPBE": 0.38, "range": "0.98 eV, 212% of their mean size (0.19 eV without RPBE)", "signs": "differ, but only by RPBE's"}, "clean": {"rev-vdW-DF2": -0.34, "r²SCAN+rVV10": -0.53, "optB88-vdW": -0.36, "RPBE": 0.38}}, "top_above_the_products_eV": {"covered": {"rev-vdW-DF2": 1.08, "r²SCAN+rVV10": 1.27, "optB88-vdW": 1.07, "RPBE": 0.77, "range": "0.50 eV, 48% of their mean size (0.20 eV without RPBE)"}, "clean": {"rev-vdW-DF2": 1.02, "r²SCAN+rVV10": 1.19, "optB88-vdW": 1.02, "RPBE": 0.88}}, "reaction_energy_eV": {"covered": {"rev-vdW-DF2": -0.66, "r²SCAN+rVV10": -0.81, "optB88-vdW": -0.64, "RPBE": -0.45, "range": "0.36 eV, 56% of their mean size (0.17 eV without RPBE)", "signs": "agree"}}, "rise_of_the_top_from_the_clean_face_eV": {"rev-vdW-DF2": -0.07, "r²SCAN+rVV10": -0.06, "optB88-vdW": -0.09, "RPBE": 0.0, "range": "0.09 eV, of values near zero (0.03 eV without RPBE)", "signs": "too near zero to tell"}, "rates": {"about": "By transition-state theory, at kT/h over the highest in free energy of the top and the two sides, with no tunnelling, diffusion or count of equivalent paths. Where two fragments meet, a constant is per site, and is to be multiplied by both coverages. The adsorbate's atoms vibrate harmonically on a rigid slab, with imaginary modes and those under 50 cm⁻¹ raised to that, which understates the entropy of what is loosely bound. They leave out the layer's own vibrations and the entropy of its arrangements.", "°C": [200, 300, 400], "forward": {"rev-vdW-DF2_zero_point_change_to_the_top_eV": -0.19, "rev-vdW-DF2_prefactor_over_the_top_at_300_°C_per_s": "9.1e+12", "log10_rate_constant_per_s": {"rev-vdW-DF2": [10.4, 11.0, 11.4], "r²SCAN+rVV10": [10.1, 10.7, 11.1], "optB88-vdW": [10.3, 10.8, 11.2], "RPBE": [11.4, 11.8, 12.1], "range": [1.3, 1.1, 1.0], "range_without_RPBE": [0.3, 0.3, 0.3]}}, "backward": {"rev-vdW-DF2_zero_point_change_to_the_top_eV": -0.1, "rev-vdW-DF2_prefactor_over_the_top_at_300_°C_per_s": "7.0e+13", "log10_rate_constant_per_s": {"rev-vdW-DF2": [3.3, 5.2, 6.6], "r²SCAN+rVV10": [1.3, 3.6, 5.2], "optB88-vdW": [3.4, 5.3, 6.7], "RPBE": [6.5, 7.9, 8.9], "range": [5.2, 4.3, 3.7], "range_without_RPBE": [2.1, 1.7, 1.5]}}, "from_the_gas": {"about": "Of an ideal gas that is trapped at every collision, and then either leaves or takes this step, on 15 sites a nm². It assumes a free way to where the path begins, which may be a ready hole in the layer, so the real chance may be orders of magnitude lower.", "collisions_per_site_and_s_at_10_Pa": [12000.0, 11000.0, 10000.0], "log10_chance_per_collision_if_the_way_in_is_free": {"rev-vdW-DF2": [0.0, 0.0, -0.1], "r²SCAN+rVV10": [0.0, 0.0, 0.0], "optB88-vdW": [0.0, 0.0, 0.0], "RPBE": [-6.1, -5.5, -5.1], "range": [6.1, 5.5, 5.1], "range_without_RPBE": [0.0, 0.0, 0.1]}}}, "in_rev-vdW-DF2": {"apart": {"HCOOH*": "O to 1 Rh", "H*": "H to 3 Rh", "HCOO*": "O to 1 Rh (×2)"}, "along_the_path": {"before": {"eV_against_the_top_on_the_structures_mesh": -0.33, "parting_O4–H5_Å": 1.03, "bonded": "O to 1 Rh"}, "top": {"eV_against_the_top_on_the_structures_mesh": 0.0, "parting_O4–H5_Å": 1.53, "bonded": "O to 1 Rh; H to 2 Rh"}, "after": {"eV_against_the_top_on_the_structures_mesh": -0.93, "parting_O4–H5_Å": 3.24, "bonded": "O to 1 Rh (×2); H to 3 Rh"}}, "at_the_top": {"bonds_to_the_slab_Å": {"O1–Rh(s)": [2.09], "H5–Rh(s)": [1.85, 1.85]}, "own_bonds_Å": {"O1–C2": 1.27, "C2–H3": 1.11, "C2–O4": 1.25}, "bader_charge_e": -0.41, "bader_charges_e": {"O1": -1.09, "C2": 1.59, "H3": 0.06, "O4": -1.08, "H5": 0.12}, "work_function_eV": {"the_layer_alone": 4.63, "with_it": 4.61}, "wavenumbers_cm-1": "505i 51 78 106 263 291 358 578 599 765 966 1281 1316 1539 2881", "to_the_nearest_spectators_Å": ["O1–H(l) 2.55", "C2–O(l) 3.84"], "structure_Å": "O1 0.00 0.00 1.99; C2 -0.87 0.45 2.81; H3 -0.62 0.25 3.88; O4 -1.93 1.07 2.58; H5 -2.09 1.29 1.08; Rh(s) -0.10 0.12 -0.09; Rh(s) -2.82 0.15 -0.20; Rh(s) -1.46 2.48 -0.18; H(l) 2.45 0.46 2.50; O(l) -2.93 -2.53 1.54"}}, "notes": ["Some of the clean face's values are from a cell of another width."], "doubts": ["The barrier to getting through the layer from the gas has no estimate here, and may be what limits this step."], "run_times": ["a search for a fragment's layers with the learned potential PET-MAD (226 atoms): 5,466 s on 16 vCPUs (AMD EPYC).", "anneals by molecular dynamics, and relaxations with a learned potential, and not DFT (128 atoms): 128 s on one shared H100.", "relaxations with a learned potential, and not DFT (128 atoms): 2 s on one shared H100.", "rev-vdW-DF2 relaxation of a slab in our DFT code, 4 runs (128 atoms): 183 to 239 s each on 16 vCPUs (AMD EPYC).", "rev-vdW-DF2 single point on a slab in our DFT code, with a search for lower electronic states, 4 runs (128 to 133 atoms): 55 to 3,258 s each on 16 vCPUs (AMD EPYC, Intel Xeon).", "a search for a fragment's poses with the learned potential PET-MAD (105 atoms): 525 s on 16 vCPUs (AMD EPYC).", "a search for a step's saddles with the learned potential PET-MAD, 2 runs (105 to 133 atoms): 1,208 to 1,836 s each on 16 vCPUs (AMD EPYC).", "a search for a fragment's poses among spectators with the learned potential PET-MAD (133 atoms): 1,250 s on 16 vCPUs (Intel Xeon).", "rev-vdW-DF2 search for a saddle and its ends in our DFT code, with the learned potential PET-MAD choosing the steps (133 atoms): 4,873 s on 16 vCPUs (Intel Xeon).", "r²SCAN+rVV10 single point on a slab in our DFT code, with a search for lower electronic states, 2 runs (128 to 133 atoms): 365 to 434 s each on 16 vCPUs (AMD EPYC).", "optB88-vdW single point on a slab in our DFT code, with a search for lower electronic states, 2 runs (128 to 133 atoms): 114 to 194 s each on 16 vCPUs (AMD EPYC, Intel Xeon).", "RPBE single point on a slab in our DFT code, with a search for lower electronic states, 2 runs (128 to 133 atoms): 90 to 96 s each on 16 vCPUs (AMD EPYC).", "rev-vdW-DF2 force constants of an adsorbate by finite differences in our DFT code (133 atoms): 1,087 s on 16 vCPUs (Intel Xeon)."]}